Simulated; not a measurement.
{"step": "HCHO* → HCO* + H*", "covered_by": "(MeCp)*, 3 in the cell, or 1.9 a nm²", "abbreviations": {"MeCp": "methylcyclopentadienyl, C6H7"}, "face": "Ir(111)", "about": "Part of a network of reactions for the thermal atomic layer deposition of Ir on itself. The slab was cut from the crystal at rev-vdW-DF2's lattice (a = 3.859 Å), and is 11.1 Å thick, with its lowest 67% of atoms held. In rev-vdW-DF2's tests of this slab with Cl, CO and an adatom, a finer k-mesh than the energies' moved an energy of adsorption by up to 0.02 eV (1.0%), a wider cell (where the site was the same) by 0.05 eV (2.3%), and more held layers by 0.06 eV (2.9%), where the percentages are of those energies' mean size.", "method": "Plane-wave PAW DFT in our DFT code. rev-vdW-DF2 made the structures and vibrations, from starts that learned potentials proposed, and r²SCAN+rVV10, optB88-vdW and RPBE are single points on those structures. optB88-vdW is close kin to rev-vdW-DF2, so their agreement shows little. RPBE has no dispersion, so it binds large fragments too weakly, to the slab and to each other. A star marks what is adsorbed. Energies are electronic, with no zero-point energy unless they say so. PET-MAD ran with D3 dispersion. The slab is Ir150, with its lowest 100 atoms held, in a cell of 1.61 nm² by 27.5 Å, with a dipole correction. Its k-mesh is 2×2 shifted for structures and 3×3 shifted for energies, which are extrapolated from a Gaussian smearing of 0.2 eV. Each energy had a search for lower electronic states. rev-vdW-DF2's also tested for a magnet, and the other methods have spin only where it found one. In a bond or a structure the slab's atoms are marked (s) and the layer's (l), and z is from the slab's highest atom under the layer alone. Atoms count as bonded within 1.22 times the sum of their covalent radii plus 0.1 Å, and hollows of different stacking aren't told apart. Wavenumbers are with the slab held still, so by the reduced mass the stretch of a bond to one of its atoms is too low, by up to about half where that atom is much the lighter. The layer is held still too, so the stretch of a heavy atom's bond to one of its light atoms can be several times too low. The layer's copies are spectators, and whatever the equation names is added to them. Every structure has that same count, which stay whole on the slab but are arranged anew, and its energy is taken against the layer alone, as its own search arranged it, which needn't be the lowest way. What is added can squeeze the spectators into the rest of a small cell, which can cost more than on a wide face at this coverage. Only a metal atom that is added, bare or in a complex, may bond to spectators, and not if one of its ligands is their like. Any other bond to one counts as another species, and so as another step. Whether such a layer would form, or last at a process's temperature, isn't tested here. Each reactant and product is at its lowest found, in a cell of its own with the whole layer.", "the_layer_alone_in_rev-vdW-DF2": {"copies_by_their_bonds": {"C to 1 Ir (×5)": 3}}, "search": "The learned potential PET-MAD began 18 scans and 40 guesses with the bonds half made, tried tops in 64 further arrangements of the spectators, and refined the lowest. DFT tried 3 of its lowest paths, and a lower one may exist. Moves between sites, of the spectators too, are taken to be faster than the step.", "known_errors": ["Against 15 barriers of small molecules on Ru, Rh, Ir and NiAl, derived from measurements (three are those of functionals that match molecular beams, one of them RPBE), the mean absolute error was 0.41 eV (46% of the mean size) in rev-vdW-DF2, 0.50 (55%) in r²SCAN+rVV10, 0.35 (39%) in optB88-vdW and 0.16 (18%) in RPBE. On average rev-vdW-DF2 put the 7 from the gas 0.56 eV (77%) too low, the 5 splittings on the surface 0.29 eV (31%) too low and the 3 recombinations 0.28 eV (22%) too high. In rev-vdW-DF2, 29 differences between them of over 0.2 eV (0.87 on average) were 58% off, and 86% had the right sign. So rev-vdW-DF2 missed our pass mark (0.2 eV and 25%, with differences under 50% off and 85% right in sign). RPBE met it. Trends between faces are barely tested. No measured case had a halogen, a precursor or a large ligand, or was on Mo or a silicide.", "That check is of clean faces. Among spectators only two values were checked, water's binding among O on Ru and CO's barrier to burning among O on Rh (with 0.44 of a layer, against the measured 0.5), and the mean absolute error was 0.18 eV (20% of the mean size) in rev-vdW-DF2, 0.33 (37%) in r²SCAN+rVV10, 0.18 (21%) in optB88-vdW and 0.27 (30%) in RPBE. These are too few for a pass.", "A lower arrangement may exist. A fragment that is no step's reactant has seldom had such a start.", "Of 161 random states and tops on covered faces, a search twice as long from another seed found one lower by over 0.1 eV for 29 (18%), by 1.12 eV at most, and only a higher one for 25. It found one for 1 of the 2 that had none.", "In 14 random cases with no spin in the narrower cells, VASP's r²SCAN+rVV10 gave the saddles' heights over their two ends within 0.008 eV of this program's on average (1.0% of their mean size), and 0.04 eV at worst."], "outcome": "The top is a saddle that was converged on DFT's forces, with a negative curvature along its mode. DFT relaxations from its two sides gave the structures before and after it. Those could stop at 0.05 eV/Å, so either may be a shelf and no true minimum. The saddle's mode hardly changes the reacting C–H distance, so it's mainly another motion, such as a turn, a slide or an approach to the slab.", "top_above_the_reactants_eV": {"covered": {"rev-vdW-DF2": 0.14, "r²SCAN+rVV10": 0.13, "optB88-vdW": 0.19, "RPBE": 0.16, "range": "0.06 eV, 39% of their mean size (0.06 eV without RPBE)"}, "clean": {"rev-vdW-DF2": 0.18, "r²SCAN+rVV10": 0.21, "optB88-vdW": 0.2, "RPBE": 0.14}}, "top_above_the_free_molecule_eV": {"covered": {"rev-vdW-DF2": -0.85, "r²SCAN+rVV10": -1.09, "optB88-vdW": -0.81, "RPBE": 0.03, "range": "1.12 eV, 161% of their mean size (0.28 eV without RPBE)", "signs": "too near zero to tell"}, "clean": {"rev-vdW-DF2": -0.89, "r²SCAN+rVV10": -1.12, "optB88-vdW": -0.83, "RPBE": -0.12}}, "top_above_the_products_eV": {"covered": {"rev-vdW-DF2": 0.69, "r²SCAN+rVV10": 0.78, "optB88-vdW": 0.71, "RPBE": 0.72, "range": "0.09 eV, 12% of their mean size (0.09 eV without RPBE)"}, "clean": {"rev-vdW-DF2": 0.81, "r²SCAN+rVV10": 0.92, "optB88-vdW": 0.81, "RPBE": 0.83}}, "reaction_energy_eV": {"covered": {"rev-vdW-DF2": -0.55, "r²SCAN+rVV10": -0.64, "optB88-vdW": -0.53, "RPBE": -0.57, "range": "0.11 eV, 19% of their mean size (0.11 eV without RPBE)", "signs": "agree"}, "clean": {"rev-vdW-DF2": -0.62, "r²SCAN+rVV10": -0.71, "optB88-vdW": -0.61, "RPBE": -0.69}}, "rise_of_the_top_from_the_clean_face_eV": {"rev-vdW-DF2": 0.04, "r²SCAN+rVV10": 0.03, "optB88-vdW": 0.02, "RPBE": 0.16, "range": "0.14 eV, of values near zero (0.02 eV without RPBE)", "signs": "too near zero to tell"}, "rates": {"about": "By transition-state theory, at kT/h over the highest in free energy of the top and the two sides, with no tunnelling, diffusion or count of equivalent paths. Where two fragments meet, a constant is per site, and is to be multiplied by both coverages. The adsorbate's atoms vibrate harmonically on a rigid slab, with imaginary modes and those under 50 cm⁻¹ raised to that, which understates the entropy of what is loosely bound. They leave out the layer's own vibrations and the entropy of its arrangements.", "°C": [200, 300, 400], "forward": {"rev-vdW-DF2_zero_point_change_to_the_top_eV": -0.07, "rev-vdW-DF2_prefactor_over_the_top_at_300_°C_per_s": "3.6e+12", "log10_rate_constant_per_s": {"rev-vdW-DF2": [11.7, 11.9, 12.0], "r²SCAN+rVV10": [11.8, 12.0, 12.1], "optB88-vdW": [11.3, 11.5, 11.7], "RPBE": [11.6, 11.8, 11.9], "range": [0.5, 0.5, 0.4], "range_without_RPBE": [0.5, 0.5, 0.4]}}, "backward": {"rev-vdW-DF2_zero_point_change_to_the_top_eV": 0.03, "rev-vdW-DF2_prefactor_over_the_top_at_300_°C_per_s": "2.1e+12", "log10_rate_constant_per_s": {"rev-vdW-DF2": [4.6, 5.9, 6.9], "r²SCAN+rVV10": [3.7, 5.2, 6.2], "optB88-vdW": [4.4, 5.7, 6.7], "RPBE": [4.3, 5.7, 6.6], "range": [0.9, 0.7, 0.7], "range_without_RPBE": [0.9, 0.7, 0.7]}}, "from_the_gas": {"about": "Of an ideal gas that is trapped at every collision, and then either leaves or takes this step, on 15 sites a nm². It assumes a free way to where the path begins, which may be a ready hole in the layer, so the real chance may be orders of magnitude lower.", "collisions_per_site_and_s_at_10_Pa": [15000.0, 13000.0, 12000.0], "log10_chance_per_collision_if_the_way_in_is_free": {"rev-vdW-DF2": [0.0, 0.0, 0.0], "r²SCAN+rVV10": [0.0, 0.0, 0.0], "optB88-vdW": [0.0, 0.0, 0.0], "RPBE": [-5.1, -5.0, -4.9], "range": [5.1, 5.0, 4.9], "range_without_RPBE": [0.0, 0.0, 0.0]}}}, "in_rev-vdW-DF2": {"apart": {"HCHO*": "C to 1 Ir; O to 1 Ir", "HCO*": "C to 1 Ir; O to 1 Ir", "H*": "H to 1 Ir"}, "along_the_path": {"before": {"eV_against_the_top_on_the_structures_mesh": -0.13, "parting_C1–H3_Å": 1.11, "bonded": "C to 1 Ir; O to 1 Ir"}, "top": {"eV_against_the_top_on_the_structures_mesh": 0.0, "parting_C1–H3_Å": 1.18, "bonded": "C to 1 Ir; O to 1 Ir"}, "after": {"eV_against_the_top_on_the_structures_mesh": -0.6, "parting_C1–H3_Å": 2.63, "bonded": "C to 1 Ir; H to 1 Ir; O to 1 Ir"}}, "at_the_top": {"bonds_to_the_slab_Å": {"C1–Ir(s)": [2.12], "O4–Ir(s)": [2.06]}, "own_bonds_Å": {"C1–H2": 1.11, "C1–H3": 1.18, "C1–O4": 1.35}, "bader_charge_e": -0.51, "bader_charges_e": {"C1": 0.46, "H2": 0.03, "H3": -0.03, "O4": -0.97}, "work_function_eV": {"the_layer_alone": 4.01, "with_it": 3.99}, "wavenumbers_cm-1": "153i 220 268 405 432 562 998 1080 1149 1335 2058 2856", "to_the_nearest_spectators_Å": ["H3–H(l) 2.30", "O4–H(l) 2.39", "H2–H(l) 2.41"], "structure_Å": "C1 0.00 0.00 1.75; H2 0.52 -0.45 2.61; H3 -1.06 -0.51 1.71; O4 -0.15 1.34 1.84; Ir(s) 0.93 -0.51 -0.09; Ir(s) -0.44 1.85 -0.13; H(l) -3.05 -0.41 2.87; H(l) 1.60 2.89 2.35; H(l) 0.82 -2.83 2.36"}}, "notes": ["Some of the clean face's values are from a cell of another width.", "On the clean face, the saddle's mode hardly changes the reacting C–H distance, so it's mainly another motion, such as a turn, a slide or an approach to the slab."], "doubts": ["The barrier to getting through the layer from the gas has no estimate here, and may be what limits this step.", "Some of these results are doubtful; see the notes after them."], "notes_on_the_results": {"doubts": ["In rev-vdW-DF2 1 of 3 starts of HCHO* on the clean face didn't stay as they were. The lowest of those became HCO* + H*, 0.55 eV below the given state, which may be short-lived."]}, "run_times": ["a search for a fragment's layers with the learned potential PET-MAD (241 atoms): 2,875 s on 16 vCPUs (AMD EPYC).", "anneals by molecular dynamics, and relaxations with a learned potential, and not DFT (189 atoms): 151 s on one shared H100.", "relaxations with a learned potential, and not DFT (189 atoms): 2 s on one shared H100.", "rev-vdW-DF2 relaxation of a slab in our DFT code, 4 runs (189 atoms): 233 to 504 s each on 16 vCPUs (AMD EPYC).", "a run of our DFT code that needed more memory, 3 runs (189 to 193 atoms): 253 to 425 s each on 16 vCPUs (AMD EPYC).", "rev-vdW-DF2 single point on a slab in our DFT code, with a search for lower electronic states, 3 runs (189 to 193 atoms): 839 to 991 s each on 32 vCPUs (AMD EPYC).", "a search for a fragment's poses with the learned potential PET-MAD (154 atoms): 419 s on 16 vCPUs (AMD EPYC).", "a search for a step's saddles with the learned potential PET-MAD, 2 runs (154 to 193 atoms): 1,771 to 2,776 s each on 16 vCPUs (AMD EPYC).", "a search for a fragment's poses among spectators with the learned potential PET-MAD (193 atoms): 660 s on 16 vCPUs (AMD EPYC).", "rev-vdW-DF2 search for a saddle and its ends in our DFT code, with the learned potential PET-MAD choosing the steps (193 atoms): 3,023 s on 16 vCPUs (AMD EPYC).", "r²SCAN+rVV10 single point on a slab in our DFT code, with a search for lower electronic states, 2 runs (189 to 193 atoms): 792 to 945 s each on 16 vCPUs (AMD EPYC).", "optB88-vdW single point on a slab in our DFT code, with a search for lower electronic states, 2 runs (189 to 193 atoms): 238 to 329 s each on 16 vCPUs (AMD EPYC).", "RPBE single point on a slab in our DFT code, with a search for lower electronic states, 2 runs (189 to 193 atoms): 245 to 256 s each on 16 vCPUs (AMD EPYC).", "rev-vdW-DF2 single point on a slab in our DFT code, with a search for lower electronic states (189 atoms): 169 s on 16 vCPUs (AMD EPYC).", "rev-vdW-DF2 force constants of an adsorbate by finite differences in our DFT code (193 atoms): 1,540 s on 16 vCPUs (AMD EPYC)."]}